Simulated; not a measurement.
{"formula": "Ba2YFeO5", "space_group": "Cmc2_1", "property": "band gap", "method": {"name": "HSE06, without phonons or spin–orbit coupling", "program": "dft", "known_error": "In our tests on 44 magnetic insulators of 3d metals, HSE06 missed the measured gap, mostly an edge of absorption, by 0.7 eV on average, and was usually too wide."}, "notes": ["Whether the gap is direct is judged in the zone of the magnetic cell, which is twice as large as the crystal's primitive cell and folds its bands.", "Excitations within a partly filled d shell can absorb light far below this gap.", "The remaining notes are on the crystal's structure and ground state.", "r²SCAN+U can choose the wrong magnetic order, or give one to a crystal that really has none."], "caution": "The crystal's structure or ground state is in some doubt; see the notes after the results.", "values": {"band_gap_eV": 4.21, "gap_type": "indirect", "least_direct_gap_eV": 4.28, "sizes_of_the_largest_moments_within_atomic_spheres_μB": {"Fe": 3.7, "O": 0.24}}, "structure": {"cell": {"a": 3.527, "b": 14.986, "c": 11.297}, "sites": [["Ba", "4a", 0, 0.1068, 0], ["Ba", "4a", 0, 0.1372, 0.3504], ["Y", "4a", 0, 0.2043, 0.6448], ["Fe", "4a", 0, 0.4525, 0.2395], ["O", "4a", 0, 0.0407, 0.6681], ["O", "4a", 0, 0.2895, 0.0196], ["O", "4a", 0, 0.327, 0.277], ["O", "4a", 0, 0.3463, 0.6701], ["O", "4a", 0, 0.4956, 0.8864]], "relaxed_in": "r²SCAN+U (U = 2.5 eV on Fe)", "starting_structure": "a calculated one from the Alexandria database"}, "ground_state": {"method": "r²SCAN+U", "program": "dft", "energy_above_hull_meV_per_atom": 74, "band_gap_eV": 3.14, "magnetic_order": "antiferromagnetic"}, "notes_on_the_results": {"notes": ["The remaining notes are on the crystal's structure and ground state.", "The crystal lies 74 meV per atom above another structure of this formula, one from the Materials Project in space group P2_1/c."]}, "run_times": {"this_property": ["HSE06 single point with band energies (36 atoms, 8 k-points, bands at 6 k-points, spin-polarised): 2.8 min on 16 vCPUs (AMD EPYC)."]}}